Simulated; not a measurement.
{"conductor": "Mo (bcc)", "boundary": "Σ5 (210)[001] symmetric tilt boundary", "disorientation_deg": 36.9, "guest": "W", "series": ["The resistance that guests add to the Σ5 (210)[001] symmetric tilt boundary of Mo (bcc)", "The resistance that W adds to conductors' grain boundaries"], "method": "Landauer transmission at zero bias between two semi-infinite perfect crystals, from plane-wave PAW DFT in our DFT code, in r²SCAN, PBEsol and LAK (the meta-GGA of Lebeda, Aschebrock and Kümmel), all on one structure. The junction's potential comes from a slab of 277 atoms, with about 15 Å or more of each crystal, k-points that span 38 Å or more, a Gaussian smearing of 0.1 eV and no search for lower electronic states. Each crystal's potential comes from a bulk run of its own. The plane waves fade out smoothly around 450 eV in r²SCAN, 330 eV in PBEsol and 570 eV in LAK. The conductance per area, G, is averaged over the electrons' energies at 300 K, with the atoms at rest, and is summed over 352 inequivalent k-points in r²SCAN, which the program refined. With G₁ and G₂ the perfect crystals' ballistic conductances, the specific resistance is 1/G − (1/G₁ + 1/G₂)/2, a formula that takes the arriving electrons' directions to be randomised. 1 fΩ m² is 10⁻¹⁵ Ω m². Those sizes and methods are of the cell with 1.13 guests per nm². The clean boundary has the same cutoffs, in its own repeat.", "structure_found_by": "The clean boundary is flat, ordered and at 0 K. 8,089 trials on interatomic potentials, ranked by the learned potential PET-MAD, proposed its forms. r²SCAN relaxed the best in a periodic bicrystal, whose boundaries are about 13 Å apart, and this is the lowest that ended soundly, or the simplest that ties with it. It was then set between two perfect crystals at r²SCAN's lattice, which were held at the offset of that bicrystal's grains, and r²SCAN relaxed the 19 Å between them again, in a slab with about 7 Å or more of each. At 1.13 guests per nm², a learned potential proposed the guest's sites, r²SCAN relaxed 13 of them, and the lowest sound one was taken. Every cell was relaxed as a bicrystal with guests at one of its two boundaries, whose grains could part and slide, and then between perfect crystals as the clean one was. The guests are an ordered array, and not a random one. The dilute guest had no moment over 0.1 μB, so no cell has spin.", "tests": "On 15 ordered grain boundaries in 11 conductors, 25 Å of each crystal in the slab changed the resistance by at most 0.5%. Relaxing a region about 10 Å thicker around each of those boundaries changed its resistance by at most 2%. As a second code, SIESTA with TBtrans repeated 200 of our smaller ordered boundaries in PBEsol, on the same structures and by the same formula. Of those, 95 had a guest, and 183 were drawn at random. It gave no result on 2 more. Our DFT code's whole resistance differed from SIESTA's by a median 1.3%, and by at most 20%. In seven null tests, in which the guest was the host's own atom in a shaken supercell, the resistance came within 1.5% of the clean boundary's, and our margin for a real change is twice that. Without the refined run, what the guests add in the main method moved by a median 0.2% of the clean boundary's resistance, and by at most 3%, in 51 cells of 19 cases. A null test at copper's coherent twin was then 3.6% off, so without that run the margin is 7% at a boundary that reflects under a tenth.", "lab_check": "We found no usable measurement of what a known amount of an impurity adds to a boundary's resistance. On elemental metals' clean boundaries this method missed its lab check, as in earlier studies, since real polycrystals resisted up to several times as much.", "the_dilute_site": {"about": "In r²SCAN, PBEsol and RPBE, on r²SCAN's structures, scaled to each method's lattice, at a fixed length and at 0 K. A negative energy favours the boundary over the guest's lowest site in the bulk. In 20 tests, twice the area moved such an energy by about 0.04 eV on average (3 to 6% of the mean size), and by 0.2 eV at most. The lab check above isn't of these energies.", "sort": "in place of Mo", "distance_from_the_boundary's_plane_A": 3.65, "segregation_energy_eV": {"r²SCAN": -0.01, "PBEsol": -0.01, "RPBE": -0.01}}, "by_coverage": [{"guests_per_nm2": 1.13, "guests'_spacing_along_their_rows_and_between_those_A": [7.0, 12.6], "doubts": ["Some of these results are doubtful; see the notes after them."], "results": {"r²SCAN": {"specific_resistance_fOhm_m2": 0.951, "conductance_per_fOhm_m2": 0.5631, "perfect_crystal's_ballistic_conductance_per_fOhm_m2": 1.21, "percent_of_channels_reflected": 53.5, "program's_estimate_of_the_k_sum's_error_in_the_conductance_percent": 0.9}, "PBEsol": {"specific_resistance_fOhm_m2": 0.912, "conductance_per_fOhm_m2": 0.5846, "perfect_crystal's_ballistic_conductance_per_fOhm_m2": 1.25, "percent_of_channels_reflected": 53.3, "program's_estimate_of_the_k_sum's_error_in_the_conductance_percent": 0.8}, "LAK": {"specific_resistance_fOhm_m2": 0.998, "conductance_per_fOhm_m2": 0.5391, "perfect_crystal's_ballistic_conductance_per_fOhm_m2": 1.17, "percent_of_channels_reflected": 53.8, "program's_estimate_of_the_k_sum's_error_in_the_conductance_percent": 0.8}}, "clean_boundary's_specific_resistance_fOhm_m2": {"r²SCAN": 0.946, "PBEsol": 0.908, "LAK": 0.991}, "added_resistance_fOhm_m2": {"r²SCAN": 0.005, "PBEsol": 0.004, "LAK": 0.006}, "added_as_percent_of_the_clean": {"r²SCAN": 1, "PBEsol": 0, "LAK": 1}, "agreement": "The change is within our margin of 3% in every method.", "in_r²SCAN": {"guest's_neighbours_within_1.25_times_its_shortest_bonds_A": {"Mo": [2.71, 2.71, 2.73, 2.74, 2.76, 2.77, 2.81, 2.83, 3.06, 3.12, 3.14, 3.15, 3.17, 3.18]}, "widening_over_the_clean_boundary_A": 0.0, "grains'_slide_from_the_start_A": 0.01, "largest_change_in_a_distance_under_3.5_A_from_the_start_A": 0.02, "guest's_Bader_charge_e": -0.15}, "notes_on_the_results": {"doubts": ["In r²SCAN and PBEsol and LAK this cell or the clean one lacks the second, refined self-consistent run, so their difference is less sure."]}}], "the_boundary": {"about": "In r²SCAN, for the clean boundary in the periodic bicrystal. A bond joins atoms within 3.8 Å. An atom is disturbed if its neighbours lie, as a root mean square, over a tenth of the shortest bond from their places in either grain.", "lattice_constants_A": [3.151, 3.151, 3.151], "energy_J_m2": 2.16, "excess_volume_A3_per_A2": 0.24, "repeat's_area_A2": 88.8, "the_boundary's_plane_is": "no mirror or glide plane", "disturbed_atoms_per_nm2": 34.9, "net_bonds_missing_per_nm2": 2.3, "shortest_distances_A": {"bicrystal": {"Mo–Mo": 2.51}, "bulk": {"Mo–Mo": 2.73}}}, "structure_at_1.13_guests_per_nm2": {"guest's_place_among_the_atoms_between_counted_from_0": 35, "repeat_in_the_plane_A": [[12.6031, 0.0, 0.0], [0.0, 7.0453, 0.0]], "lower_crystal": {"fills_the_heights_below_A": 3.378, "vectors_A": [[3.1508, 0.0, 0.0], [0.0, 7.0453, 0.0], [-1.5754, 2.1136, 0.7045]], "atoms_A": [["Mo", 2.386, 0.003, 6.548]]}, "atoms_between_A": [["Mo", 8.685, 5.641, 3.73], ["Mo", 11.838, 5.639, 3.725], ["Mo", 2.389, 5.64, 3.727], ["Mo", 5.537, 5.643, 3.735], ["Mo", 7.11, 0.712, 4.442], ["Mo", 10.26, 0.71, 4.433], ["Mo", 0.812, 0.71, 4.431], ["Mo", 3.964, 0.711, 4.439], ["Mo", 5.538, 2.822, 5.149], ["Mo", 8.683, 2.82, 5.142], ["Mo", 11.837, 2.818, 5.132], ["Mo", 2.39, 2.82, 5.136], ["Mo", 3.965, 4.94, 5.845], ["Mo", 7.109, 4.939, 5.848], ["Mo", 10.256, 4.939, 5.839], ["Mo", 0.813, 4.94, 5.836], ["Mo", 11.834, 0.006, 6.54], ["Mo", 2.393, 0.007, 6.546], ["Mo", 8.68, 0.006, 6.556], ["Mo", 5.538, 0.007, 6.577], ["Mo", 0.811, 2.113, 7.248], ["Mo", 10.257, 2.113, 7.256], ["Mo", 3.965, 2.119, 7.269], ["Mo", 7.108, 2.12, 7.274], ["Mo", 11.835, 4.216, 7.911], ["Mo", 2.387, 4.22, 7.928], ["Mo", 8.684, 4.221, 7.946], ["Mo", 5.537, 4.22, 7.969], ["Mo", 0.811, 6.361, 8.644], ["Mo", 10.253, 6.361, 8.655], ["Mo", 3.969, 6.361, 8.668], ["Mo", 7.108, 6.358, 8.679], ["Mo", 11.834, 1.4, 9.363], ["Mo", 2.391, 1.399, 9.375], ["Mo", 8.678, 1.392, 9.388], ["W", 5.537, 1.39, 9.428], ["Mo", 0.793, 3.524, 10.018], ["Mo", 10.277, 3.517, 10.03], ["Mo", 3.945, 3.526, 10.051], ["Mo", 7.115, 3.527, 10.06], ["Mo", 11.835, 5.667, 10.615], ["Mo", 2.361, 5.661, 10.651], ["Mo", 8.731, 5.65, 10.714], ["Mo", 5.525, 5.639, 10.812], ["Mo", 0.829, 0.705, 11.616], ["Mo", 10.225, 0.683, 11.636], ["Mo", 3.991, 0.655, 11.66], ["Mo", 7.08, 0.621, 11.678], ["Mo", 11.836, 2.835, 12.057], ["Mo", 2.339, 2.881, 12.062], ["Mo", 8.708, 2.878, 12.063], ["Mo", 5.513, 2.919, 12.079], ["Mo", 0.637, 5.296, 12.825], ["Mo", 10.67, 5.301, 12.956], ["Mo", 3.123, 5.384, 13.107], ["Mo", 8.179, 5.307, 13.212], ["Mo", 5.618, 5.295, 13.382], ["Mo", 0.792, 2.911, 14.116], ["Mo", 10.201, 2.879, 14.132], ["Mo", 3.959, 2.877, 14.134], ["Mo", 7.065, 2.838, 14.138], ["Mo", 11.82, 0.614, 14.507], ["Mo", 2.309, 0.659, 14.53], ["Mo", 8.682, 0.679, 14.555], ["Mo", 5.476, 0.708, 14.586], ["Mo", 0.785, 5.638, 15.393], ["Mo", 10.174, 5.649, 15.467], ["Mo", 3.936, 5.664, 15.553], ["Mo", 7.067, 5.67, 15.574], ["Mo", 11.792, 3.528, 16.135], ["Mo", 2.359, 3.526, 16.146], ["Mo", 8.627, 3.519, 16.161], ["Mo", 5.506, 3.527, 16.178], ["Mo", 0.764, 1.392, 16.777], ["Mo", 10.224, 1.394, 16.802], ["Mo", 3.914, 1.401, 16.821], ["Mo", 7.072, 1.402, 16.832], ["Mo", 11.798, 6.362, 17.511], ["Mo", 2.33, 6.366, 17.525], ["Mo", 8.654, 6.363, 17.536], ["Mo", 5.492, 6.364, 17.551], ["Mo", 0.765, 4.223, 18.228], ["Mo", 10.222, 4.222, 18.243], ["Mo", 3.913, 4.221, 18.269], ["Mo", 7.07, 4.218, 18.281], ["Mo", 11.797, 2.122, 18.92], ["Mo", 2.337, 2.12, 18.927], ["Mo", 8.649, 2.115, 18.936], ["Mo", 5.491, 2.116, 18.947], ["Mo", 0.763, 0.008, 19.621], ["Mo", 10.226, 0.008, 19.634], ["Mo", 3.909, 0.009, 19.649], ["Mo", 7.072, 0.007, 19.654], ["Mo", 5.49, 4.943, 20.359], ["Mo", 2.337, 4.942, 20.349], ["Mo", 11.796, 4.941, 20.345], ["Mo", 8.649, 4.941, 20.354], ["Mo", 7.069, 2.821, 21.062], ["Mo", 3.913, 2.821, 21.058], ["Mo", 0.764, 2.823, 21.045], ["Mo", 10.222, 2.822, 21.05], ["Mo", 8.646, 0.712, 21.76], ["Mo", 5.491, 0.712, 21.763], ["Mo", 2.338, 0.713, 21.756], ["Mo", 11.795, 0.713, 21.752], ["Mo", 10.22, 5.643, 22.463], ["Mo", 7.068, 5.641, 22.469], ["Mo", 3.914, 5.642, 22.467], ["Mo", 0.765, 5.644, 22.46]], "upper_crystal": {"fills_the_heights_above_A": 22.816, "vectors_A": [[-3.1508, 0.0, 0.0], [0.0, -7.0453, 0.0], [1.5754, -2.1136, 0.7045]], "atoms_A": [["Mo", 3.916, 0.005, 19.645]]}}, "notes_on_the_results": {"doubts": ["In r²SCAN the guest hardly binds to this boundary, if at all, so it wouldn't gather there. Its site lies 3.6 Å from the plane, inside a grain."]}, "run_times": ["r²SCAN relaxation between two leads, in our DFT code (189 atoms): 23 s on one H200.", "r²SCAN relaxation of a bicrystal and its third vector, in our DFT code (146 atoms): 18 s on one H100.", "r²SCAN relaxation of a bicrystal and its third vector, in our DFT code (146 atoms): 109 s on 32 vCPUs (Intel Xeon).", "r²SCAN relaxation between two leads, in our DFT code (189 atoms): 25 s on one H100.", "r²SCAN transmission in our DFT code (277 atoms): 603 s on one H100.", "PBEsol transmission in our DFT code, 2 runs (277 atoms): 503 to 521 s each on one H100.", "LAK transmission in our DFT code, 2 runs (277 atoms): 620 to 645 s each on one H100.", "r²SCAN transmission in our DFT code (277 atoms): 12,319 s on 32 vCPUs (Intel Xeon).", "transmission in our DFT code, with no result as it passed its time limit: 36,004 s on 32 vCPUs (Intel Xeon)."]}